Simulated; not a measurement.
{"formula": "BaPtAgSb2", "space_group": "P4/nmm", "property": "electric field gradients and quadrupole couplings", "method": {"name": "r²SCAN+rVV10", "program": "dft", "known_error": "These runs use's own PAW data, which differ from the ground state's."}, "notes": ["The gradients are for atoms at rest. Vzz is the tensor's principal value of largest size. A coupling is the size of eQVzz/h, for the isotope's tabulated quadrupole moment Q (Stone, IAEA, INDC(NDS)-0833, 2021). A site's number counts its element's sites in the structure's order.", "Spin–orbit coupling is left out, which can move the gradients at and beside Pt and Sb. In our tests it moved some heavy elements' by next to nothing, and Bi's in Bi₂Se₃ by over half.", "We haven't compared a gradient at Pt with measurement, so the known error doesn't cover it."], "caution": "Some of these results are doubtful; see the notes after them.", "values": {"sites": {"Ba": {"Vzz_1e21_V_per_m2": 3.51, "asymmetry": 0.0, "isotope": "137Ba", "quadrupole_coupling_size_MHz": 20.0, "highest_NQR_line_MHz": 10.0}, "Pt": {"Vzz_1e21_V_per_m2": -9.56, "asymmetry": 0.0, "Vzz_axis": "along c (towards a neighbouring Sb)"}, "Ag": {"Vzz_1e21_V_per_m2": -1.87, "asymmetry": 0.0}, "Sb1": {"Vzz_1e21_V_per_m2": -17.4, "asymmetry": 0.0, "isotope": "121Sb", "quadrupole_coupling_size_MHz": 228, "highest_NQR_line_MHz": 68.5}, "Sb2": {"Vzz_1e21_V_per_m2": 5.13, "asymmetry": 0.0, "isotope": "121Sb", "quadrupole_coupling_size_MHz": 67.4, "highest_NQR_line_MHz": 20.2}}}, "structure": {"origin_choice": 2, "cell": {"a": 4.799, "c": 10.951}, "sites": [["Ba", "2c", 0.25, 0.25, 0.2528], ["Pt", "2c", 0.25, 0.25, 0.6127], ["Ag", "2a", 0.75, 0.25, 0], ["Sb", "2b", 0.75, 0.25, 0.5], ["Sb", "2c", 0.25, 0.25, 0.8568]], "relaxed_in": "r²SCAN+rVV10", "starting_structure": "a calculated one from the Open Quantum Materials Database"}, "ground_state": {"method": "r²SCAN+rVV10", "program": "dft", "energy_above_hull_meV_per_atom": 0, "magnetic_order": "none"}, "notes_on_the_results": {"notes": ["By Löwdin's projections in the DFT code, Pt's d orbitals hold 9.05 electrons, and dxy + dx²−y² − (dxz + dyz)/2 − dz² is −0.04, with z along the axis of Vzz. These counts move charge from anions to cations, so they compare only between sites with like neighbours, and to about 0.03 electron. A positive imbalance makes Vzz more positive, but uneven p orbitals, which aren't counted, often outweigh it.", "The gradient at Pt is what is left of large parts that cancel.", "At Ba, Ag, Sb1 and Sb2, a coarser mesh of k-points may change the gradient by up to a quarter, or by 0.04 × 10²¹ V/m² where it is small.", "The remaining notes are on the crystal's structure and ground state.", "The crystal's relaxation began in space group P2_1/m with 10 atoms in the primitive cell, and ended within 0.03 Å of the higher symmetry of space group P4/nmm."]}, "run_times": {"this_property": ["r²SCAN+rVV10 single point with electric field gradients (10 atoms, 1,568 k-points): 71 s on 16 vCPUs (Intel Xeon).", "r²SCAN+rVV10 single point with electric field gradients on a coarser k-mesh as a check (10 atoms, 726 k-points): 2.9 min on 4 vCPUs (Intel Xeon).", "r²SCAN+rVV10 single point (10 atoms, 360 k-points): 24 s on 16 vCPUs (AMD EPYC).", "Together these used 37 vCPU-minutes."]}}